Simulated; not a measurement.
{"formula": "SrCu2GaS4", "space_group": "I-42m", "property": "plasma frequency and Fermi velocity", "method": {"name": "r²SCAN", "program": "The DFT code and BoltzTraP2 26.3.1", "known_error": "In our tests on 28 metals, its plasma frequencies missed the measured ones by 13% in the median and were mostly too high, most of all in the magnets Fe and FeSn, at 1.7 and 2.6 times the measured."}, "notes": ["BoltzTraP2 interpolated the bands from 432 irreducible k-points. The sums over the Fermi surface are at 300 K, without spin–orbit coupling. The plasma frequency is Drude's, unscreened. All electrons are taken to have one mean free path λ, which isn't calculated. Correlations that make electrons heavier are left out.", "These are the figures of the magnetic order that is given, and can change much with that order."], "caution": "The crystal's structure or ground state is in some doubt; see the notes after the results.", "values": {"plasma_frequency_eV": 1.6, "rms_fermi_velocity_1e5_m_per_s": 2.54, "resistivity_times_mean_free_path_1e-16_ohm_m2": 50.3, "lowest_plasma_frequency_eV": 0.49, "highest_plasma_frequency_eV": 1.93, "resistivity_times_mean_free_path_along_best_axis_1e-16_ohm_m2": 34.7, "resistivity_times_mean_free_path_along_worst_axis_1e-16_ohm_m2": 497}, "structure": {"cell": {"a": 6.376, "c": 7.788}, "sites": [["Sr", "2a", 0, 0, 0], ["Cu", "4d", 0, 0.5, 0.25], ["Ga", "2b", 0, 0, 0.5], ["S", "8i", 0.2035, 0.2035, 0.3276]], "relaxed_in": "r²SCAN", "starting_structure": "a calculated one from the Alexandria database"}, "ground_state": {"method": "r²SCAN", "program": "dft", "energy_above_hull_meV_per_atom": 63, "magnetic_order": "antiferromagnetic", "kind_of_order_is_decided_in_this_method": false}, "notes_on_the_results": {"notes": ["The plasma frequency is 1.93 eV in the ab plane and 0.49 along c, with a root mean square of 1.60. On their own k-mesh, these sums have 0.30 states per eV and atom at the Fermi level.", "The resistivity times λ is 34.7 × 10⁻¹⁶ Ω m² in the ab plane and 497 along c, with a harmonic mean of 50.3.", "The remaining notes are on the crystal's structure and ground state.", "The magnetic order is undecided, since the lowest states are too close to rank with confidence. Only some starts reach its moments, and DFT often gives such a metal moments that the real one lacks, so this one's may not be real."]}, "run_times": {"this_property": ["r²SCAN single point with band energies, 7 runs (16 atoms, 288 k-points, spin-polarised): from 23 s (bands at 36 k-points) to 99 s (bands at 320 k-points) on 16 vCPUs (AMD EPYC), summing to 8.2 min.", "BoltzTraP2, band interpolation and Boltzmann transport, 4 runs (16 atoms, 8 bands): from 3 s (36 irreducible k-points) to 5 s (432 irreducible k-points) on 4 vCPUs (AMD EPYC), summing to 15 s.", "Together these used 2.2 vCPU-hours."]}}